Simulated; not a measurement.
{"formula": "LaPd5Si2", "space_group": "Immm", "property": "electric field gradients and quadrupole couplings", "method": {"name": "r²SCAN", "program": "our DFT code", "known_error": "In our tests on 74 crystals, 83 quadrupole couplings of various elements lay typically 10% from the measured ones, and within 25% four times in five, though small ones can be far off."}, "notes": ["The gradients are for atoms at rest. Vzz is the tensor's principal value of largest size. A coupling is the size of eQVzz/h, for the isotope's tabulated quadrupole moment Q (Stone, IAEA, INDC(NDS)-0833, 2021). A site's number counts its element's sites in the structure's order."], "caution": "Some of these results are doubtful; see the notes after them.", "structure": {"cell": {"a": 3.95, "b": 7.029, "c": 9.798}, "sites": [["La", "2a", 0, 0, 0], ["Pd", "2d", 0.5, 0, 0.5], ["Pd", "8l", 0, 0.1948, 0.3466], ["Si", "4j", 0.5, 0, 0.2587]], "relaxed_in": "r²SCAN", "starting_structure": "a calculated one from the Open Quantum Materials Database"}, "values": {"sites": {"La": {"Vzz_1e21_V_per_m2": -5.6, "asymmetry": 0.35, "Vzz_axis": "along a", "isotope": "139La", "quadrupole_coupling_size_MHz": 27.9, "highest_NQR_line_MHz": 5.91}, "Pd1": {"Vzz_1e21_V_per_m2": 3.51, "asymmetry": 0.41, "isotope": "105Pd", "quadrupole_coupling_size_MHz": 56.1, "highest_NQR_line_MHz": 16.3}, "Pd2": {"Vzz_1e21_V_per_m2": -3.31, "asymmetry": 0.39, "isotope": "105Pd", "quadrupole_coupling_size_MHz": 52.9, "highest_NQR_line_MHz": 15.4}, "Si": {"Vzz_1e21_V_per_m2": 2.98, "asymmetry": 0.25}}}, "ground_state": {"method": "r²SCAN", "program": "our DFT code", "energy_above_hull_meV_per_atom": 26, "magnetic_order": "none"}, "notes_on_the_results": {"notes": ["The gradient at Pd1 and Pd2 is what is left of large parts that cancel. In our repeats of gradients over 0.3 × 10²¹ V/m² that passed our other checks, our DFT code's and VASP's sizes differed by over a quarter at 3 of 36 sites of Pd and 12 of 55 of Pt.", "At Pd1, Pd2 and Si, a coarser mesh of k-points may change the gradient by up to a quarter, or by 0.04 × 10²¹ V/m² where it is small."]}, "run_times": {"this_property": ["Our DFT code, r²SCAN single point with electric field gradients, 2 runs (8 atoms): 13 s (1,536 k-points) and 21 s (3,600 k-points) on 16 vCPUs (AMD EPYC)."]}}